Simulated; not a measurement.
{"formula": "Cu2O", "space_group": "Fd-3m", "property": "infrared spectrum", "method": {"name": "r²SCAN, from the harmonic vibrations at Γ and the Born charges", "program": "dft", "known_error": "In our tests of r²SCAN on 200 measured infrared and Raman lines of 41 crystals, half of the frequencies were within 1.6% and nine in ten within 7%, soft ones worst, but no intensity was compared with a measurement."}, "notes": ["Only a few kinds of bond are examined in naming a mode's motion, so it may also stretch others.", "The lines are at their harmonic, transverse frequencies. Stability away from Γ wasn't calculated. Intensities are areas, averaged over directions and for a mole of the formula as it's written. A relative one has the largest as 100, and is null where symmetry forbids the line. Only the main shares of the kinetic energy are given.", "The remaining notes are on the crystal's structure and ground state.", "r²SCAN binds monovalent Cu in oxides too weakly against divalent Cu and the metal, by about 0.1 eV for each Cu atom in our test against measurement. So it makes Cu₂O unstable against CuO and Cu, though the real one is stable.", "r²SCAN puts Cu's and Ag's filled d levels too high, so such a compound's gap is typically 0.8 to 1.5 eV too narrow, and can close."], "caution": "The crystal's structure or ground state is in some doubt; see the notes after the results.", "values": {"infrared_active_lines": 2, "strongest_line_cm-1": 691, "its_intensity_km_per_mol": 173, "total_intensity_km_per_mol": 175, "highest_polar_longitudinal_frequency_cm-1": 699, "lines": [{"frequency_cm-1": 103, "symmetry": "T2u", "relative_intensity": null, "raman_active": false, "kinetic_energy": "Cu 100%"}, {"frequency_cm-1": 117, "symmetry": "Eu", "relative_intensity": null, "raman_active": false, "kinetic_energy": "Cu 100%"}, {"frequency_cm-1": 143, "symmetry": "T1u", "relative_intensity": 1, "raman_active": false, "kinetic_energy": "Cu 88%"}, {"frequency_cm-1": 377, "symmetry": "A2u", "relative_intensity": null, "raman_active": false, "kinetic_energy": "Cu 100%"}, {"frequency_cm-1": 573, "symmetry": "T2g", "relative_intensity": null, "raman_active": true, "kinetic_energy": "O 100%", "motion": "stretches Cu–O"}, {"frequency_cm-1": 691, "symmetry": "T1u", "relative_intensity": 100, "raman_active": false, "kinetic_energy": "O 77%, Cu 23%", "motion": "stretches Cu–O"}]}, "structure": {"origin_choice": 2, "cell": {"a": 8.374}, "sites": [["Cu", "16c", 0, 0, 0], ["O", "8a", 0.125, 0.125, 0.125]], "relaxed_in": "r²SCAN", "starting_structure": "a calculated one from the Open Quantum Materials Database"}, "ground_state": {"method": "r²SCAN", "program": "dft", "energy_above_hull_meV_per_atom": 241, "magnetic_order": "none"}, "notes_on_the_results": {"notes": ["By symmetry, the optical modes are T2g, seen in Raman spectra alone; 2T1u, seen in infrared spectra alone; and A2u + Eu + T2u, seen in neither.", "The Born charges, as means over directions and each element's atoms, are 0.41 for Cu and −0.81 for O. A line's dipole needn't follow from the mean Born charges, since their principal values run from −0.06 to 1.33 for Cu. A flat surface's strongest phonon polariton, at which the permittivity is −1, lies at 697 cm⁻¹.", "The remaining notes are on the crystal's structure and ground state.", "Another structure of this formula, a measured one (COD 9007497) in space group Pn-3m, lies 215 meV per atom below the crystal."]}, "run_times": {"this_property": ["r²SCAN DFPT Γ-point phonons, permittivity and Born charges with their ground state (6 atoms, 6×6×6 k-mesh, further k-points of its own for the field's response): 20 s on 16 vCPUs (AMD EPYC)."]}}